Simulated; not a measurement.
{"title": "H₂O breaking the Si–Si dimer bond of (*Si)₂(*SiI)SiI, on Si(100)-(2×1), with one I on each dimer atom", "sort": "cleavage of a dimer bond", "process": "chemical etching, by neutral molecules or atoms in a vacuum, with no ions, light or solvent", "equation": "(*Si)₂(*SiI)SiI + H₂O(g) → (*Si)₂SiI(OH) + *SiHI", "notation": "A star marks an atom that is bound to the rest of the solid, a dot a dangling bond, and (g) one molecule or atom in the gas.", "surface": "Si(100)-(2×1), with one I on each dimer atom. It was made from the H-ended face, with I in place of each H.", "molecules": ["H₂O, water"], "series": [{"series": "A molecule breaks one of a surface atom's bonds (the proton's relay: none; the surface: Si(100)-(2×1), with one I on each dimer atom; the site: 1; the bond: to *SiI (a dimer bond); the atom's end groups: I; the atom's bonds to the solid: 3)", "what_changes": "the etchant", "here": "H₂O"}, {"series": "A molecule breaks one of a surface atom's bonds (the etchant: H₂O; the proton's relay: none; the atom's end groups: I; the atom's bonds to the solid: 3; the kind of bond: one to the solid)", "what_changes": "the surface and its site", "here": "Si(100)-(2×1), with one I on each dimer atom; site 1; (*Si)₂(*SiI)SiI; bond to *SiI (a dimer bond)"}, {"series": "A molecule breaks one of a surface atom's bonds (the etchant: H₂O; the proton's relay: none; the surface: Si(100)-(2×1), with one X on each dimer atom; the site: 1; the bond: to *SiX (a dimer bond); the atom's end groups: X; the atom's bonds to the solid: 3)", "what_changes": "the halogen X", "here": "I"}], "method": {"slab": "The slab was cut from the bulk crystal, with 7 atomic layers and an H-capped back. The lowest 2 layers and their H are held. For this record DFT relaxed all but the 32 held atoms of the slab's 80 (Si₅₆H₁₆I₈), in a periodic cell of 10.87 by 10.87 Å at 90° (1.18 nm²) that is 27.5 Å high. The cell's sides and the held atoms' places were set beforehand, with our DFT code, another plane-wave PAW code.", "dft": "Plane-wave PAW DFT in VASP 6.6.1, with a cutoff of 500 eV, a 2×2 mesh of k-points shifted from Γ by 0.5 and 0.5 of a step, Gaussian smearing of 0.01 eV and a dipole correction. Each gas is one molecule in a box, at the same cutoff. The PAW datasets are VASP's H_GW, I, O_GW_new and Si, whose projectors are applied in real space on slabs. Structures were converged on r²SCAN+rVV10's own forces, to 0.03 eV/Å unless a doubt says otherwise, by our optimiser, in which a learned potential only chooses the next point. A few later relaxations took BFGS steps instead. Each energy is then a single point from a fresh start, with its total moment held at a whole number. Where a closed shell on a slab had orbitals that polarise easily, or a narrow gap, a start with opposed moments was tried too, and a triplet if that won, if the gap was narrow or, in r²SCAN+rVV10, if one atom had filled and empty levels close together. A molecule with a small gap was tried at other total moments. Other methods began from r²SCAN+rVV10's moments, and on a slab kept an open shell's total. The lowest state is given, and that search can miss a lower one. The values in HSE06-D3(BJ), rev-vdW-DF2 and RPBE are such single points on r²SCAN+rVV10's structures, and not those methods' own minima or saddles. RPBE has no dispersion term, so can put a state that dispersion binds, as it does a large adsorbed molecule, far too high. Short launches in RPBE start each run, seed its spins, and print the charges of r²SCAN+rVV10's orbitals, which they then hold still. Their energies and forces, of which VASP can warn, aren't used. HSE06's exact exchange is on VASP's coarser grid (PRECFOCK = Fast), which by an estimate puts about 1% of such cases off by 0.02 to 0.05 eV, or over 10% of a small value.", "search": "Paths were searched with the potential PET-MAD (PET-MAD-S 1.6, learned from r²SCAN without spin), with D3(BJ) added. From 1 choice of reacting atoms it relaxed 97 poses with the bonds half made, tried to climb from 3 of them to saddles, and drove the bonds from 10 other starts, and found 8 paths, repeats included. 4 of the lowest paths were then tried in DFT. The record gives one that runs downhill from the gas if there is one, and otherwise the lowest, preferring those without side reactions. Each saddle has a negative curvature in DFT, and was followed down on both sides. A lower path, or another reaction altogether, may exist. Any barrier between the gas and the path's start wasn't searched for in DFT. Beside those counts, a second search from 24 new starts, with another learned potential, offered DFT one further path. The path that is given came from it. The lowest product was also sought by a second search, from new starts.", "clusters": "A value “on a cluster” is the slab's in HSE06-D3(BJ), plus the named method's less HSE06-D3(BJ)'s on H14I2OSi9, which is cut from each structure around the reacting atoms, with H on its 12 cut bonds. A gas is its own cluster. Those runs are PySCF's, all-electron and scalar-relativistic (X2C), with density fitting and no counterpoise correction. The functionals are in x2c-TZVPPall with added diffuse functions, and the VV10 and rVV10 terms are evaluated on densities that were converged without them. Whatever the cluster leaves out, such as most of a molecule's binding by dispersion, stays the hybrid's. As a test of the cut, the change from r²SCAN+rVV10 to HSE06-D3(BJ) in the barrier differs by 0.13 eV between cluster and slab, or 6% of that value. In six steps of deposition, ωB97M-V's values on a cluster lay a mean 0.07 eV (6%) from its values on the whole slab in our DFT code, mostly binding more, and 0.19 eV (25%) for one adsorption.", "zero_point_terms": "They are harmonic, from the vibrations of 11 atoms at and around the reacting bonds, with all the others held. DFT's are from central differences of 0.03 Å, which soften the turning of an X–H, so that a free H₂'s or HF's reads up to about 200i cm⁻¹. "}, "known_errors": ["Where 17 saddles from the same search were set against experiments, mostly for small molecules on silicon and metals, r²SCAN+rVV10's energy from the gas was off by 0.38 eV on average (70% of their mean size), and too low in 16. Against seven measured activation energies of eliminations from silanes, halodisilanes and germanes in the gas, r²SCAN+rVV10 with zero-point terms was off by 0.18 eV on average (8%), and missed our mark on the changes between like reactions (0.28 eV off, or about 100% of their mean size). On those molecules ωB97M-V (7%) and CCSD(T) (5%) met our marks. The highest step of one atom's removal didn't predict the measured activation energies of eight whole etches of Si and SiO₂, and missed our mark. Three of those, all by halogens or their atoms, had a stage for which no path to a stable product was found, and the other five were off by 0.8 eV on average (about 80%). These checks, and any counts of repeated searches, are from calculations in our DFT code, another code. The quickest 26 of 28 steps that were searched afresh in both codes had the same sort of outcome, though in one a search found only a part of the path. Their r²SCAN+rVV10 barriers and other energies differed by a mean 0.018 eV (under 2%), and by at most 0.05 eV but for two reaction energies (0.13 and 0.28 eV), whose searches probably found different products. The other 2 weren't compared.", "In a random 44 steps with a whole barrier, a harder search from another seed moved that by a mean 0.04 eV (3%), and lowered no highest saddle by over 0.05 eV, but in two it found only a barrier 0.3 or 0.5 eV (5 or 48%) higher. Of eight with a partial or stray path, it lowered one by 1.05 eV (75% of those barriers' mean). Of 11 with no barrier, it gave a saddle in one. ", "Energies are electronic ones, extrapolated to no smearing, with no zero-point, thermal or entropy terms and no spin–orbit coupling. They hold for this slab and coverage, and the slab's size wasn't varied for this case."], "doubts": ["This face is ideally flat, whereas an etched wafer is rougher.", "Some of these results are doubtful; see the notes after them."], "reacting_bonds": {"mechanism_searched": "The reacting Si atom gains OH, and the Si atom from which it parts gains H.", "site_and_mechanism": "directly", "bonds_to_form": ["Si49–O81", "Si52–H82"], "bonds_to_break": ["O81–H82", "Si49–Si52"]}, "outcome": "One saddle was found on the path.", "values": [{"quantity": "barrier", "definition": "The energy of the saddle less that of the adsorbed complex. The path itself starts 0.68 eV above the latter, and no barrier between those two was calculated.", "eV": {"r²SCAN+rVV10": 2.34, "HSE06-D3(BJ)": 2.38, "rev-vdW-DF2": 2.17, "RPBE": 2.79, "ωB97M-V on a cluster": 2.42}, "agreement": "The slab's 3 methods with dispersion span 0.21 eV, or 9% of r²SCAN+rVV10's value.", "zero_point_term_to_add_eV": {"r²SCAN+rVV10": -0.1}}, {"quantity": "saddle's energy from the gas", "definition": "The energy of the saddle less that of the reactants apart. It's negative where the saddle lies below the gas's level.", "eV": {"r²SCAN+rVV10": 2.15, "HSE06-D3(BJ)": 2.19, "rev-vdW-DF2": 2.01, "RPBE": 2.81, "ωB97M-V on a cluster": 2.25}, "agreement": "The slab's 3 methods with dispersion agree on the sign, and span 0.18 eV, or 8% of r²SCAN+rVV10's value. RPBE, without dispersion, has the same sign as r²SCAN+rVV10.", "zero_point_term_to_add_eV": {"r²SCAN+rVV10": -0.06}}, {"quantity": "reverse barrier", "definition": "The energy of the saddle less that of the path's end.", "eV": {"r²SCAN+rVV10": 1.48, "HSE06-D3(BJ)": 1.48, "rev-vdW-DF2": 1.38, "RPBE": 1.32, "ωB97M-V on a cluster": 1.7}, "agreement": "The slab's 3 methods with dispersion span 0.10 eV, or 7% of r²SCAN+rVV10's value.", "zero_point_term_to_add_eV": {"r²SCAN+rVV10": -0.07}}, {"quantity": "adsorption energy", "definition": "The energy of the adsorbed complex less that of the reactants apart. It's negative where the gas binds, before it reacts. Only places near the reacting sites were searched.", "eV": {"r²SCAN+rVV10": -0.2, "HSE06-D3(BJ)": -0.19, "rev-vdW-DF2": -0.16, "RPBE": 0.02, "ωB97M-V on a cluster": -0.17}, "agreement": "The slab's 3 methods with dispersion agree on the sign, and span 0.04 eV, or 20% of r²SCAN+rVV10's value.", "zero_point_term_to_add_eV": {"r²SCAN+rVV10": 0.04}}, {"quantity": "reaction energy", "definition": "The energy of the path's end less that of the reactants apart. It's negative where the step releases energy. The product is the minimum in which this path ends, and may not be the lowest.", "eV": {"r²SCAN+rVV10": 0.66, "HSE06-D3(BJ)": 0.71, "rev-vdW-DF2": 0.63, "RPBE": 1.49, "ωB97M-V on a cluster": 0.55}, "agreement": "The slab's 3 methods with dispersion agree on the sign, and span 0.08 eV, or 12% of r²SCAN+rVV10's value. RPBE, without dispersion, has the same sign as r²SCAN+rVV10.", "zero_point_term_to_add_eV": {"r²SCAN+rVV10": 0.01}}, {"quantity": "reaction energy to the lowest product found", "definition": "The same equation's energy, to the lowest product found, which was built from another form of it by exchanging the places of unlike groups on one or two atoms, and relaxed by DFT. No path to that product was calculated. This case's series take this value. Its route or site: directly. In it Si49 is bonded to O81, Si41, Si48 and I73; Si52 is bonded to H82, Si43, Si44 and I76; O81 is bonded to H83 and Si49; H82 is bonded to Si52.", "eV": {"r²SCAN+rVV10": -0.15, "HSE06-D3(BJ)": -0.06, "rev-vdW-DF2": -0.08, "RPBE": 0.63}, "agreement": "The slab's 3 methods with dispersion agree on the sign, and span 0.09 eV, or 60% of r²SCAN+rVV10's value. RPBE, without dispersion, has the opposite sign to r²SCAN+rVV10."}], "rate_constants": {"about": "log₁₀ of rates in s⁻¹ over one saddle at one site, by harmonic transition-state theory. Each takes its method's energies, and r²SCAN+rVV10's quantum vibrations of the atoms that the zero-point terms cover, with those under 50 cm⁻¹ raised to that. The spread is that of the methods with dispersion. It isn't the whole error, since tunnelling, other paths, anharmonic motion and the other atoms' entropy are left out. None is given where a barrier is too low for the theory, or from a molecule that the method binds by under 3kT. They haven't been checked against measurements, and aren't rates of growth or etching.", "tables": [{"of": "From the gas over the saddle. It's for a free site and an ideal gas at 1 Torr, and holds while adsorbed molecules mostly desorb again. None is given where they would mostly fill the site.", "rates": [{"celsius": 25, "log10_per_second": {"r²SCAN+rVV10": -32.7, "HSE06-D3(BJ)": -33.5, "rev-vdW-DF2": -30.3, "RPBE": -43.9, "ωB97M-V on a cluster": -34.4}, "spread_in_decades": 4.1}, {"celsius": 250, "log10_per_second": {"r²SCAN+rVV10": -17.7, "HSE06-D3(BJ)": -18.1, "rev-vdW-DF2": -16.3, "RPBE": -24.1, "ωB97M-V on a cluster": -18.6}, "spread_in_decades": 2.3}, {"celsius": 600, "log10_per_second": {"r²SCAN+rVV10": -9.5, "HSE06-D3(BJ)": -9.8, "rev-vdW-DF2": -8.7, "RPBE": -13.3, "ωB97M-V on a cluster": -10.1}, "spread_in_decades": 1.4}]}, {"of": "From the adsorbed complex over the saddle. The molecule can desorb instead, so this doesn't rank gases by how readily they react.", "rates": [{"celsius": 25, "log10_per_second": {"r²SCAN+rVV10": -27.0, "HSE06-D3(BJ)": -27.6, "rev-vdW-DF2": -24.0, "RPBE": null, "ωB97M-V on a cluster": -28.4}, "spread_in_decades": 4.4}, {"celsius": 250, "log10_per_second": {"r²SCAN+rVV10": -11.0, "HSE06-D3(BJ)": -11.4, "rev-vdW-DF2": null, "RPBE": null, "ωB97M-V on a cluster": -11.8}}]}, {"of": "Backwards from the path's end over the saddle.", "rates": [{"celsius": 25, "log10_per_second": {"r²SCAN+rVV10": -11.1, "HSE06-D3(BJ)": -11.2, "rev-vdW-DF2": -9.4, "RPBE": -8.4, "ωB97M-V on a cluster": -14.7}, "spread_in_decades": 5.3}, {"celsius": 250, "log10_per_second": {"r²SCAN+rVV10": -0.7, "HSE06-D3(BJ)": -0.7, "rev-vdW-DF2": 0.3, "RPBE": 0.8, "ωB97M-V on a cluster": -2.8}, "spread_in_decades": 3.1}, {"celsius": 600, "log10_per_second": {"r²SCAN+rVV10": 4.8, "HSE06-D3(BJ)": 4.8, "rev-vdW-DF2": 5.4, "RPBE": 5.8, "ωB97M-V on a cluster": 3.6}, "spread_in_decades": 1.8}]}]}, "states": {"about": "All of these are r²SCAN+rVV10's, unless a key names another method. An atom's number is its place in the cell, and a bonded neighbour is any atom within about 1.3 times the sum of the covalent radii, which at a saddle can be a mere contact. Energies count from the surface before the step, with any arriving gas far away. An imaginary wavenumber is from DFT's curvature along a direction that the optimiser's model gave, so its size is roughly a lower limit. Stiff vibrations are the harmonic ones above 1300 cm⁻¹, of the atoms around the reacting bonds alone. A slab's gap and edges are those of the whole thin slab at its k-points, surface states and underside included, so they aren't the material's own. Those points omit Γ, so they can overstate even the slab's gap, and serve only to compare states. Where a molecule has no bound empty level, its LUMO is a state of its box. The dipole is the whole cell's, and is positive where its positive end is on top. Bader's charges are left out where their basins were doubtful, and on a slab with covalent bonds between like atoms, where their signs can mislead. Hirshfeld's are on another scale, and are usually several times smaller. ", "in_order": [{"state": "the surface before the step", "is": "a minimum", "lengths_Å": {"Si49–Si52": 2.41}, "bonded_neighbours_Å": {"Si49": "Si48 2.33, Si41 2.33, Si52 2.41, I73 2.45", "Si52": "Si43 2.38, Si44 2.38, Si49 2.41, I76 2.46"}, "hirshfeld_charges_e": {"Si49": 0.04, "Si52": 0.06}, "gap_eV": {"r²SCAN+rVV10": 1.4, "HSE06-D3(BJ)": 1.84}, "band_edges_from_the_vacuum_eV": {"r²SCAN+rVV10": {"highest_filled": -5.53, "lowest_empty": -4.13}, "HSE06-D3(BJ)": {"highest_filled": -5.86, "lowest_empty": -4.01}}, "dipole_e_Å": -0.28}, {"state": "the arriving gas", "is": "a molecule of H₂O", "lengths_Å": {"O81–H82": 0.96}, "stiff_vibrations_per_cm": [1629, 3778, 3882], "bonded_neighbours_Å": {"O81": "H82 0.96, H83 0.96", "H82": "O81 0.96"}, "hirshfeld_charges_e": {"O81": -0.31, "H82": 0.15}, "homo_lumo_gap_eV": {"r²SCAN+rVV10": 7.19, "HSE06-D3(BJ)": 7.95}}, {"state": "the adsorbed complex", "is": "a minimum off the path, the lowest that was found with the gas whole, which may lie at another site", "energy_eV": -0.2, "lengths_Å": {"O81–H82": 0.96, "H83–I76": 3.13, "H82–I80": 3.17}, "stiff_vibrations_per_cm": [1623, 3739, 3828], "bonded_neighbours_Å": {"I76": "Si52 2.46", "I80": "Si56 2.46", "O81": "H82 0.96, H83 0.96", "H82": "O81 0.96", "H83": "O81 0.96"}, "hirshfeld_charges_e": {"I76": 0.0, "I80": 0.0, "O81": -0.32, "H82": 0.11, "H83": 0.11}, "gap_eV": {"r²SCAN+rVV10": 1.4, "HSE06-D3(BJ)": 1.84}, "dipole_e_Å": -0.63}, {"state": "the path's start", "is": "a minimum", "energy_eV": 0.48, "lengths_Å": {"Si49–O81": 2.9, "Si52–H82": 3.26, "O81–H82": 0.97, "Si49–Si52": 2.41}}, {"state": "the saddle", "is": "a saddle", "energy_eV": 2.15, "lengths_Å": {"Si49–O81": 1.78, "Si52–H82": 1.78, "O81–H82": 1.19, "Si49–Si52": 3.09}, "angles_deg": {"H82–O81–Si49": 82, "Si52–Si49–O81": 68, "O81–H82–Si52": 162, "Si49–Si52–H82": 37}, "imaginary_wavenumber_per_cm": 1084, "stiff_vibrations_per_cm": [1415, 3538], "bonded_neighbours_Å": {"Si49": "O81 1.78, Si41 2.33, Si48 2.35, I73 2.47", "Si52": "H82 1.78, Si43 2.33, Si44 2.35, I76 2.59", "O81": "H83 0.98, H82 1.19, Si49 1.78", "H82": "O81 1.19, Si52 1.78"}, "hirshfeld_charges_e": {"Si49": 0.15, "Si52": 0.02, "O81": -0.18, "H82": 0.02}, "gap_eV": {"r²SCAN+rVV10": 1.42, "HSE06-D3(BJ)": 1.86}, "dipole_e_Å": -0.21}, {"state": "the path's end", "is": "a minimum", "energy_eV": 0.66, "lengths_Å": {"Si49–O81": 1.65, "Si52–H82": 1.51, "O81–H82": 2.32, "Si49–Si52": 3.35}, "stiff_vibrations_per_cm": [1974, 3740], "bonded_neighbours_Å": {"Si49": "O81 1.65, Si41 2.32, Si48 2.40, I73 2.47", "Si52": "H82 1.51, Si43 2.33, Si44 2.37, I76 2.50", "O81": "H83 0.96, Si49 1.65", "H82": "Si52 1.51"}, "hirshfeld_charges_e": {"Si49": 0.18, "Si52": 0.11, "O81": -0.28, "H82": -0.1}, "gap_eV": {"r²SCAN+rVV10": 1.43, "HSE06-D3(BJ)": 1.88}, "dipole_e_Å": -0.2}]}, "structures": {"about": "Positions in Å of the reacting groups and the atoms that hold them, with the vacuum along +z. The minima and saddles are r²SCAN+rVV10's. The slab is periodic in its plane, so two bonded atoms may be printed a cell apart.", "the path's start": "Si41 4.18 6.77 13.80; Si43 4.03 1.44 13.70; Si44 6.69 4.11 13.81; Si48 1.39 3.97 13.69; Si49 3.14 4.96 14.86; Si52 4.81 3.23 15.04; I73 2.06 5.92 16.87; I76 4.73 2.57 17.43; O81 5.32 5.53 16.69; H82 6.05 5.26 17.26; H83 4.64 5.88 17.28", "the saddle": "Si41 4.15 6.81 13.71; Si43 4.03 1.40 13.73; Si44 6.77 4.06 13.77; Si48 1.46 3.98 13.75; Si49 2.86 5.38 15.01; Si52 4.98 3.13 14.98; I73 1.06 6.36 16.38; I76 4.83 2.59 17.51; O81 3.91 5.43 16.44; H82 4.53 4.63 15.82; H83 3.63 4.94 17.24", "the path's end": "Si41 4.14 6.86 13.68; Si43 4.04 1.29 13.70; Si44 6.76 4.12 13.76; Si48 1.50 4.03 13.81; Si49 2.92 5.48 15.10; Si52 5.09 2.93 14.97; I73 1.08 6.37 16.48; I76 4.70 2.72 17.42; O81 4.06 5.50 16.30; H82 3.97 3.89 14.62; H83 3.84 5.21 17.19"}, "notes_on_the_results": {"doubts": ["The layer is crowded, with a I of the reacting atom 3.76 Å from another atom's, and the energies include that strain or its relief.", "The path's start lies 0.68 eV above the adsorbed complex. No path up to it was converged, so a higher saddle may lie there.", "Another proposed path, which might be lower, came to nothing in DFT. It reacted in another way first."]}, "run_times": ["search for the step's paths with the learned potential PET-MAD and D3(BJ) (83 atoms): 1,718 s on 16 vCPUs (Intel Xeon).", "starts for a second search with the learned potential PET-MAD and D3(BJ) (83 atoms): 250 s on 8 vCPUs (AMD EPYC).", "searches for saddles and their ends with a learned potential, and not DFT (83 atoms): 23 s on one shared H100.", "single points on a second search's paths with the learned potential PET-MAD and D3(BJ) (83 atoms): 50 s on 4 vCPUs (AMD EPYC).", "search for the lowest product with the learned potential PET-MAD and D3(BJ) (83 atoms): 194 s on 16 vCPUs (AMD EPYC).", "first guesses at the step's saddles with the learned potential PET-MAD and D3(BJ) (83 atoms): 351 s on 16 vCPUs (AMD EPYC).", "relaxations with a learned potential, and not DFT (83 atoms): 34 s on one shared H100.", "checks of the proposed structures with the learned potential PET-MAD and D3(BJ) (83 atoms): 25 s on 8 vCPUs (AMD EPYC).", "single points of a molecule or a capped cluster in HSE06-D3(BJ), ωB97M-V, r²SCAN+rVV10, in a triple-zeta basis, in PySCF, 4 runs (23 to 26 atoms): 340 to 569 s each on 16 vCPUs (AMD EPYC, Intel Xeon).", "single points of a molecule or a capped cluster in HSE06-D3(BJ), ωB97M-V, r²SCAN+rVV10, in a triple-zeta basis, in PySCF (3 atoms): 12 s on 8 vCPUs (AMD EPYC)."]}